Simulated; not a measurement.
{"formula": "MnAg3Au12", "space_group": "P4/mmm", "property": "magnetic ground state among collinear orders", "method": {"name": "r²SCAN", "program": "dft", "known_error": "On metals of V to Ni other than oxides and halides in our tests, it told rightly whether a magnet has a net moment or is an antiferromagnet in 82 of 96, made strong magnets' net moments 14% too large on average, and gave moments to 13 of 22 that have no magnetic order. Its competing phases and elements may have used any of our builds. Put on one zero, their energies agreed within 0.13 meV per atom in nine of ten, but about one magnetic run in fifty ended in another state."}, "notes": ["The moments are spins alone, and a site's is that within a sphere whose radius is about 0.4 of its atom's shortest bond.", "The values with spin–orbit coupling rest on a further run, with no atom moved and the spins started along c. All the others leave it out.", "Plain r²SCAN's moments in the antiferromagnetic metals that we tested were about right where the measured ones are large, but 1 to 2 μB too high where those are about 2 μB or less. Plain r²SCAN also gives moments, small or large, to many metals that have no magnetic order."], "caution": "Some of these results are doubtful; see the notes after them.", "structure": {"cell": {"a": 4.114, "c": 16.389}, "sites": [["Mn", "1a", 0, 0, 0], ["Ag", "1b", 0, 0, 0.5], ["Ag", "2g", 0, 0, 0.2491], ["Au", "1c", 0.5, 0.5, 0], ["Au", "1d", 0.5, 0.5, 0.5], ["Au", "2h", 0.5, 0.5, 0.2483], ["Au", "4i", 0, 0.5, 0.1217], ["Au", "4i", 0, 0.5, 0.3743]], "relaxed_in": "r²SCAN", "starting_structure": "a calculated one from the Alexandria database"}, "values": {"magnetic_order": "antiferromagnetic", "kind_of_order_is_decided_in_this_method": true, "net_moment_μB_per_formula_unit": 0.0, "site_moments_μB": {"Mn": [4.37, -4.37]}, "with_spin_orbit": {"sizes_of_spin_moments_μB": {"Mn": 4.37}}, "without_it_on_the_same_k_points": {"sizes_of_spin_moments_μB": {"Mn": 4.38}}, "list_of_orders": [{"order": "the ground state's order (spins opposed in half of the Mn–Mn pairs at 4.10 Å and none at 16.49 Å)", "energy_meV_per_magnetic_atom": -27}, {"order": "spins opposed in half of the Mn–Mn pairs at 4.10 Å and all at 16.49 Å", "energy_meV_per_magnetic_atom": -26}, {"order": "spins opposed in none of the Mn–Mn pairs at 4.10 Å and all at 16.49 Å", "energy_meV_per_magnetic_atom": -12.2}, {"order": "parallel spins", "energy_meV_per_magnetic_atom": 0}, {"order": "spins opposed in all of the Mn–Mn pairs at 4.10 Å and none at 16.49 Å", "energy_meV_per_magnetic_atom": 11.3}]}, "ground_state": {"method": "r²SCAN", "program": "dft", "energy_above_hull_meV_per_atom": 7}, "notes_on_the_results": {"notes": ["By their coarse meshes of k-points, the list's energies can be several meV off.", "Spins are opposed in half of the Mn–Mn pairs at 4.11 Å and in all at 5.82 Å. The spins form alternating (100) layers, 4.1 Å apart.", "This is the lowest state found from six collinear starts. The list's distances and energies, per Mn, are from rougher runs with fewer k-points, on the structure relaxed from parallel spins. With the two compared states relaxed and with the full k-points, this state lies 24 meV per Mn below parallel spins. The list leaves out further states, from +15.0 up.", "In its magnetic order, a distortion strains the crystal by up to 0.2%, which is averaged out in the structure that is given."]}}